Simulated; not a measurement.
{"material": "amorphous SiO₂/largely crystalline HfO₂ with an oxide layer of 75% V and 25% Ti", "family": "dipole layers between amorphous silica and largely crystalline hafnia", "design": {"dopant": "V", "codopant": "Ti", "share": 25}, "added_cations_1e14_per_cm2": {"Ti": 1.81, "V": 5.44}, "method": "Learned potentials made this structure. NEP89 quenched the two films, and PET-MAD relaxed them, and then, with every mass set to 25 u, melted the middle of the stack at 5000 K, held it at 3200 K for 4.5 ps, cooled it to 1400 K in 9 ps and then to 100 K, and relaxed it. r²SCAN at 500 eV (PAW, Γ point, dipole correction) then relaxed it for up to 12 steps, towards 0.12 eV/Å. Atoms tagged 0 stayed where the potentials put them, and those tagged 2 moved as one body. The undoped stacks' and crystalline oxides' values were calculated beforehand in the DFT code, with the same PAW files. A threshold shift is the vacuum step of a blank, which is the same stack with a layer of HfO₂, less this stack's.", "check_against_measurements": "This method missed its check: for six elements, differences between mean shifts were 0.32 V off, where 0.25 was allowed and predicting no change gives 0.44. That supports a large change's direction, and not its size. The other quantities are unchecked. Measured with Ti alone, in other stacks: about +0.25 V for 1 nm of its oxide (Maeng et al., Applied Physics Letters 96, 082905, 2010). No measured shift was compared for V.", "limits": "There is no silicon channel, gate metal or fixed charge, and the layer was put at the interface by hand. The potentials have no explicit long-range electrostatics. PET-MAD's energies favour large dipoles more than r²SCAN's do, so it probably exaggerates differences between layers. The slab's free faces can set its gap. The melt's height is fixed by an assumed volume for each oxide, which the added thickness mostly repeats.", "note": "This is one small glass. Its step scatters from glass to glass by 0.6 to 1.2 V, depending on the layer, so only the mean of many is a prediction. A state's shares are as the DFT code divides it among the atoms, and another division would give other shares.", "zero_of_the_shifts": "The blank only adds HfO₂ to HfO₂, which should shift nothing, yet its vacuum step lies 0.26 ± 0.05 V from that of the stack with no layer, for an unknown cause. So the zero of these shifts is unsure by about that much, and those from the blank were mostly more negative than the measured ones. This layer's mean shift is negative from the blank and positive from the stack with no layer, so the calculation doesn't show which way it moves a threshold.", "threshold_shift_of_all_cells_V": {"mean": -0.222, "standard_error": 0.061, "cells": 125, "mean_from_the_stack_with_no_layer": 0.061}, "r2SCAN": {"vacuum_step_hafnia_less_silica_eV": -1.332, "slab_gap_eV": 2.109, "highest_filled_state_shares": {"Si": 0.0, "O": 0.95, "Hf": 0.05, "V": 0.0, "Ti": 0.0}, "lowest_empty_state_shares": {"Si": 0.0, "O": 0.24, "Hf": 0.02, "V": 0.72, "Ti": 0.02}, "threshold_shift_V": -0.509, "largest_force_left_eV_per_angstrom": 0.088, "dopants": {"Ti": {"effective_coordination_number": 4.31, "oxygen_bond_angstrom": 1.841, "share_of_its_oxygens_on_Si": 0.22, "share_of_its_oxygens_on_Hf": 0.56}, "V": {"effective_coordination_number": 3.72, "oxygen_bond_angstrom": 1.729, "share_of_its_oxygens_on_Si": 0.09, "share_of_its_oxygens_on_Hf": 0.61}}, "Si_O_Si_bridges": 45, "oxygens_on_one_Si": 6, "O_O_bonds": 0}, "structure_from_the_learned_potentials": {"cell_angstrom": [10.5, 10.5, 30.0], "elements": "Si O O O O Si Si O O O Si O Si O O Si Si O Si Si O O O O O O O Si O O Si O O O O O O O Si O Si Si O O Si O Si O O O O Si O O O O Si O O O Si O O Si O O Si O O Si Si Si O O O O Hf O O Hf Hf O O O O O Hf O O O O O Hf O O O Hf O O O O O O Hf O O Hf Hf Hf O O O O O Hf O O Hf Hf Hf O O Hf O O Hf O O O O Hf Hf O O Hf O Hf O Hf Hf O Hf Hf O O V O O O O V O O O O O O O Ti O O O O V V V V O O Ti O", "tags": "111110100100100011010101010011010011110010011010100100100001111001011011112111211211121112121122212211112122121221111112222221212122112222122222111111111111111111111111111", "positions_angstrom": [[8.69, 4.665, 11.358], [7.58, 9.728, 12.08], [2.143, 8.541, 11.573], [8.78, 10.472, 15.526], [7.187, 8.153, 14.924], [1.683, 9.349, 6.04], [9.11, 7.008, 9.657], [3.358, 4.165, 8.636], [4.925, 0.256, 5.798], [8.724, 8.412, 10.354], [9.61, 0.079, 6.225], [5.833, 0.377, 8.265], [2.856, 2.054, 11.593], [0.012, 7.313, 8.917], [5.95, 8.423, 5.468], [5.747, 9.278, 8.535], [7.724, 2.466, 10.068], [2.029, 3.38, 11.934], [7.364, 8.308, 6.313], [5.579, 1.61, 11.972], [2.105, 6.207, 7.884], [9.721, 2.274, 16.752], [8.967, 1.576, 6.047], [10.115, 4.005, 11.743], [4.511, 8.769, 7.589], [5.755, 8.897, 10.09], [7.072, 8.589, 7.896], [4.584, 9.181, 5.995], [8.56, 1.961, 11.413], [2.053, 0.706, 12.014], [1.116, 0.447, 8.345], [4.223, 2.338, 12.394], [8.209, 4.13, 6.737], [3.106, 8.949, 5.317], [8.991, 7.715, 13.105], [1.345, 6.008, 12.133], [6.201, 2.048, 10.5], [5.15, 0.052, 11.95], [8.014, 2.541, 6.969], [8.266, 6.064, 8.637], [8.945, 8.861, 11.918], [0.682, 6.831, 7.512], [0.907, 7.991, 6.434], [10.322, 9.706, 12.01], [6.072, 9.282, 11.643], [1.533, 2.036, 8.33], [8.045, 2.618, 12.87], [8.243, 2.182, 8.541], [1.312, 4.844, 9.872], [2.145, 10.183, 7.352], [6.48, 2.259, 6.561], [1.301, 9.926, 11.366], [10.131, 0.107, 7.782], [10.202, 5.732, 6.856], [7.763, 4.237, 12.606], [7.892, 6.78, 6.143], [8.597, 5.654, 7.087], [3.987, 2.076, 7.37], [8.492, 9.428, 5.905], [9.109, 6.152, 11.02], [1.075, 4.561, 11.441], [3.306, 6.456, 10.359], [7.916, 4.068, 10.08], [5.31, 1.259, 7.002], [0.48, 10.253, 5.346], [3.343, 1.94, 10.036], [3.064, 2.584, 8.569], [1.186, 10.267, 9.795], [5.721, 8.021, 12.571], [2.675, 5.5, 9.203], [2.58, 6.996, 11.767], [8.571, 7.336, 14.625], [0.22, 7.842, 20.649], [3.531, 6.78, 13.054], [1.974, 9.355, 22.869], [5.687, 5.725, 18.733], [9.178, 1.833, 20.614], [3.418, 2.661, 20.773], [8.973, 9.355, 22.867], [3.659, 7.61, 17.115], [3.616, 9.714, 19.463], [3.724, 9.028, 24.682], [7.464, 4.277, 17.164], [7.091, 8.371, 17.401], [9.362, 3.687, 19.347], [1.97, 1.382, 22.668], [5.26, 6.858, 20.501], [3.646, 8.144, 20.928], [5.072, 8.332, 18.91], [5.473, 4.103, 22.868], [8.095, 5.838, 15.211], [8.974, 4.106, 22.871], [5.513, 1.749, 20.592], [3.558, 9.698, 17.274], [3.723, 1.336, 24.622], [0.222, 6.588, 24.632], [3.725, 10.467, 23.151], [0.183, 10.056, 17.319], [7.224, 6.586, 24.627], [1.975, 4.106, 22.866], [6.933, 8.071, 20.711], [7.196, 5.512, 21.0], [4.013, 8.527, 15.031], [7.246, 4.357, 19.276], [0.226, 3.777, 24.681], [7.223, 0.306, 20.911], [5.473, 7.882, 24.258], [0.222, 10.469, 23.152], [6.933, 6.386, 16.969], [7.222, 3.777, 24.683], [0.509, 5.314, 20.915], [0.223, 9.03, 24.681], [8.971, 1.383, 22.671], [3.73, 5.518, 21.021], [0.249, 9.623, 19.407], [8.875, 8.861, 19.354], [0.383, 5.836, 18.412], [8.724, 7.151, 20.476], [6.906, 9.534, 19.2], [8.973, 7.883, 24.258], [8.975, 6.634, 22.674], [3.725, 6.586, 24.63], [5.473, 2.631, 24.257], [5.471, 1.382, 22.671], [0.223, 1.336, 24.624], [2.089, 6.946, 20.477], [7.222, 9.028, 24.682], [7.338, 2.758, 20.565], [5.471, 6.63, 22.674], [5.286, 3.418, 19.33], [8.974, 2.631, 24.257], [1.972, 7.884, 24.261], [0.083, 4.852, 15.8], [9.535, 0.877, 18.986], [0.224, 5.221, 23.158], [5.474, 9.353, 22.865], [3.724, 5.22, 23.156], [7.224, 1.335, 24.628], [8.905, 3.836, 15.755], [7.224, 5.218, 23.156], [1.972, 6.634, 22.677], [1.974, 2.631, 24.253], [7.225, 10.469, 23.154], [3.723, 3.777, 24.681], [2.018, 0.663, 19.351], [2.096, 1.676, 20.786], [6.633, 1.9, 13.153], [1.993, 8.496, 18.988], [0.152, 0.198, 21.118], [8.21, 6.222, 18.739], [3.911, 4.529, 18.695], [5.711, 0.181, 15.549], [3.733, 0.311, 21.139], [5.724, 5.739, 13.862], [7.63, 0.262, 17.629], [3.238, 6.296, 18.706], [5.309, 0.432, 19.118], [2.045, 6.948, 16.229], [0.414, 6.42, 16.553], [2.085, 3.961, 18.953], [8.907, 2.623, 14.204], [9.787, 7.608, 15.688], [3.018, 0.668, 14.901], [0.486, 4.429, 19.44], [9.398, 0.629, 17.079], [5.012, 7.134, 13.918], [4.024, 10.174, 15.611], [0.641, 2.675, 20.71], [3.976, 4.203, 17.172], [7.197, 9.744, 16.032], [5.123, 6.639, 16.186]]}, "structure_after_r2SCAN": {"cell_angstrom": [10.5, 10.5, 30.0], "elements": "Si O O O O Si Si O O O Si O Si O O Si Si O Si Si O O O O O O O Si O O Si O O O O O O O Si O Si Si O O Si O Si O O O O Si O O O O Si O O O Si O O Si O O Si O O Si Si Si O O O O Hf O O Hf Hf O O O O O Hf O O O O O Hf O O O Hf O O O O O O Hf O O Hf Hf Hf O O O O O Hf O O Hf Hf Hf O O Hf O O Hf O O O O Hf Hf O O Hf O Hf O Hf Hf O Hf Hf O O V O O O O V O O O O O O O Ti O O O O V V V V O O Ti O", "tags": "111110100100100011010101010011010011110010011010100100100001111001011011112111211211121112121122212211112122121221111112222221212122112222122222111111111111111111111111111", "positions_angstrom": [[8.666, 4.714, 11.353], [7.67, 9.802, 12.024], [2.134, 8.553, 11.568], [9.335, 10.576, 15.335], [7.704, 8.196, 14.939], [1.683, 9.349, 6.04], [9.092, 7.045, 9.64], [3.358, 4.165, 8.636], [4.925, 0.256, 5.798], [8.801, 8.508, 10.268], [9.61, 0.079, 6.225], [5.833, 0.377, 8.265], [2.933, 2.087, 11.591], [0.012, 7.313, 8.917], [5.95, 8.423, 5.468], [5.747, 9.278, 8.535], [7.771, 2.466, 10.07], [2.039, 3.372, 11.935], [7.364, 8.308, 6.313], [5.654, 1.591, 11.988], [2.105, 6.207, 7.884], [10.264, 2.429, 16.514], [8.967, 1.576, 6.047], [10.123, 4.144, 11.78], [4.511, 8.769, 7.589], [5.778, 8.916, 10.107], [7.072, 8.589, 7.896], [4.584, 9.181, 5.995], [8.652, 2.008, 11.398], [2.191, 0.714, 12.031], [1.116, 0.447, 8.345], [4.32, 2.394, 12.341], [8.209, 4.13, 6.737], [3.106, 8.949, 5.317], [9.309, 7.856, 12.94], [1.453, 6.014, 12.186], [6.276, 1.979, 10.511], [5.216, 0.026, 12.034], [8.014, 2.541, 6.969], [8.266, 6.064, 8.637], [9.065, 9.008, 11.802], [0.682, 6.831, 7.512], [0.907, 7.991, 6.434], [10.377, 9.931, 11.917], [6.165, 9.288, 11.651], [1.533, 2.036, 8.33], [8.113, 2.64, 12.854], [8.243, 2.182, 8.541], [1.318, 4.872, 9.899], [2.145, 10.183, 7.352], [6.48, 2.259, 6.561], [1.392, 9.986, 11.352], [10.131, 0.107, 7.782], [10.202, 5.732, 6.856], [7.751, 4.235, 12.588], [7.892, 6.78, 6.143], [8.597, 5.654, 7.087], [3.987, 2.076, 7.37], [8.492, 9.428, 5.905], [8.97, 6.231, 11.024], [1.115, 4.593, 11.473], [3.323, 6.469, 10.344], [7.93, 4.072, 10.075], [5.31, 1.259, 7.002], [0.48, 10.253, 5.346], [3.376, 1.955, 10.028], [3.064, 2.584, 8.569], [1.287, 10.284, 9.78], [5.986, 7.994, 12.596], [2.675, 5.5, 9.203], [2.644, 7.033, 11.761], [9.045, 7.413, 14.455], [0.806, 8.106, 20.421], [3.65, 6.934, 13.016], [2.557, 9.656, 22.677], [6.237, 6.003, 18.544], [9.736, 2.075, 20.405], [3.981, 2.947, 20.597], [9.556, 9.656, 22.675], [4.036, 7.914, 16.972], [4.19, 10.006, 19.284], [4.307, 9.33, 24.489], [7.97, 4.504, 17.001], [7.623, 8.59, 17.304], [9.937, 3.927, 19.151], [2.553, 1.683, 22.475], [5.832, 7.15, 20.311], [4.193, 8.431, 20.744], [5.609, 8.605, 18.742], [6.056, 4.404, 22.675], [8.553, 5.907, 14.939], [9.557, 4.408, 22.679], [6.092, 2.037, 20.402], [4.09, 10.011, 17.108], [4.306, 1.637, 24.43], [0.805, 6.889, 24.44], [4.308, 10.769, 22.959], [0.762, 10.248, 17.126], [7.806, 6.888, 24.435], [2.557, 4.408, 22.674], [7.512, 8.341, 20.519], [7.786, 5.799, 20.802], [4.335, 8.77, 14.883], [7.798, 4.635, 19.086], [0.809, 4.078, 24.488], [7.814, 0.596, 20.723], [6.056, 8.184, 24.065], [0.805, 10.771, 22.96], [7.408, 6.656, 16.741], [7.805, 4.078, 24.49], [1.082, 5.58, 20.729], [0.805, 9.332, 24.488], [9.554, 1.684, 22.478], [4.316, 5.802, 20.831], [0.823, 9.88, 19.207], [9.444, 9.124, 19.167], [0.931, 6.05, 18.231], [9.299, 7.407, 20.251], [7.465, 9.798, 19.031], [9.556, 8.184, 24.066], [9.557, 6.935, 22.481], [4.308, 6.888, 24.437], [6.056, 2.932, 24.065], [6.054, 1.683, 22.479], [0.806, 1.638, 24.432], [2.672, 7.209, 20.29], [7.804, 9.329, 24.49], [7.913, 3.037, 20.37], [6.054, 6.931, 22.482], [5.848, 3.686, 19.141], [9.556, 2.933, 24.064], [2.555, 8.185, 24.069], [0.549, 4.958, 15.617], [10.099, 1.112, 18.775], [0.807, 5.523, 22.966], [6.057, 9.654, 22.673], [4.307, 5.522, 22.964], [7.807, 1.637, 24.436], [9.325, 3.986, 15.588], [7.807, 5.52, 22.963], [2.555, 6.935, 22.484], [2.556, 2.933, 24.061], [7.808, 10.771, 22.962], [4.306, 4.079, 24.489], [2.579, 0.923, 19.178], [2.666, 1.962, 20.603], [6.727, 1.884, 13.148], [2.598, 8.73, 18.741], [0.722, 0.47, 20.921], [8.771, 6.475, 18.513], [4.454, 4.784, 18.507], [6.255, 0.282, 15.364], [4.32, 0.609, 20.949], [5.776, 5.706, 13.84], [8.19, 0.483, 17.424], [3.772, 6.53, 18.523], [5.89, 0.707, 18.94], [2.548, 7.068, 16.022], [0.92, 6.516, 16.355], [2.664, 4.18, 18.79], [9.042, 2.684, 14.142], [10.28, 7.681, 15.485], [3.597, 0.991, 14.749], [1.054, 4.659, 19.274], [9.957, 0.799, 16.863], [5.15, 7.142, 13.898], [4.533, 10.416, 15.43], [1.205, 2.945, 20.531], [4.534, 4.475, 16.981], [7.749, 9.893, 15.887], [5.542, 6.941, 16.032]]}, "run_times": ["melt and quench of 2 cells with the learned potential PET-MAD, 64 runs (171 atoms): 2,806 to 5,474 s each on 4 vCPUs (AMD EPYC, Intel Xeon).", "r²SCAN relaxation, 127 runs (171 atoms): 115 to 875 s each on 16 vCPUs (AMD EPYC, Intel Xeon).", "HSE06 single point, 4 runs (171 atoms): 516 to 1,240 s each on 16 vCPUs (AMD EPYC, Intel Xeon)."]}